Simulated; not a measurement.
{"formula": "BiAsO3", "space_group": "P2_1/c", "property": "spin–orbit splittings at the band edges", "method": {"name": "r²SCAN with spin–orbit coupling", "program": "dft", "known_error": "In our tests on 11 semiconductors with no atom heavier than tellurium, r²SCAN's split-off energies were typically 5% under the measured ones (in Carrier and Wei, arXiv:cond-mat/0403409), while its gaps are usually too narrow, and its spin splittings have had only one test against measurement (Sakano et al., arXiv:1205.3005)."}, "notes": ["The bands, and so the gap, were made self-consistent with spin–orbit coupling, with no atom moved.", "The crystal has an inversion, which with time reversal keeps every level twofold, so no band's spins are split.", "Coordinates of k are in the reciprocal axes of the conventional cell.", "The remaining notes are on the crystal's structure and ground state.", "With spin–orbit coupling a gap in r²SCAN is usually too narrow, so it needn't be nearer the real one than the gap without."], "structure": {"cell": {"a": 6.751, "b": 7.445, "c": 7.624, "beta": 122.77}, "sites": [["Bi", "4e", 0.2151, 0.2107, 0.325], ["As", "4e", 0.2718, 0.6234, 0.1522], ["O", "4e", 0.0274, 0.7299, 0.5681], ["O", "4e", 0.2125, 0.0024, 0.8157], ["O", "4e", 0.4885, 0.2582, 0.1727]], "relaxed_in": "r²SCAN", "starting_structure": "a calculated one from the Alexandria database"}, "values": {"r²SCAN_gap_without_the_coupling_eV": 2.69, "r²SCAN_gap_with_the_coupling_eV": 2.41, "valence_top_at": "near k = (0.35, 0, −0.02)", "conduction_bottom_at": "near k = (0, 0.25, 0)", "valence_spin_splitting_meV": 0, "valence_spin_splitting_coefficient_α_eV_Å": 0, "conduction_spin_splitting_meV": 0, "conduction_spin_splitting_coefficient_α_eV_Å": 0}, "ground_state": {"method": "r²SCAN", "program": "dft", "energy_above_hull_meV_per_atom": 52, "magnetic_order": "none"}, "notes_on_the_results": {"notes": ["Without the coupling, neither edge is a threefold level that lies clear of the other bands, so no split-off energy is given.", "The remaining notes are on the crystal's structure and ground state.", "The crystal lies 52 meV per atom above another structure of this formula, one built by analogy with a form of SbAsO₃, in space group P2_1/c too but with its atoms arranged differently.", "Without spin–orbit coupling, a wide gap in r²SCAN of an oxide of Bi is typically within about 10% of the measured edge of absorption."]}, "run_times": {"this_property": ["r²SCAN+SOC single point with band energies (20 atoms, 36 k-points, with a search for the band edges over many further k-points): 19 s on 16 vCPUs (AMD EPYC)."]}}